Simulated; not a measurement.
{"material": "amorphous SiO₂/largely crystalline HfO₂ with an oxide layer of 75% Ca and 25% P", "family": "dipole layers between amorphous silica and largely crystalline hafnia", "design": {"dopant": "P", "codopant": "Ca", "share": 75}, "added_cations_1e14_per_cm2": {"Ca": 5.44, "P": 1.81}, "method": "Learned potentials made this structure. NEP89 quenched the two films, and PET-MAD relaxed them, and then, with every mass set to 25 u, melted the middle of the stack at 5000 K, held it at 3200 K for 4.5 ps, cooled it to 1400 K in 9 ps and then to 100 K, and relaxed it. r²SCAN at 500 eV (PAW, Γ point, dipole correction) then relaxed it for up to 12 steps, towards 0.12 eV/Å. Atoms tagged 0 stayed where the potentials put them, and those tagged 2 moved as one body. The undoped stacks' and crystalline oxides' values were calculated beforehand in the DFT code, with the same PAW files. A threshold shift is the vacuum step of a blank, which is the same stack with a layer of HfO₂, less this stack's. In trials with P alone, no chain of bonds joined the silica to the hafnia in 3 of 16 cells. The shift of such a cell is that of two separate faces with the oxide between them, and not of a bonded gate stack.", "check_against_measurements": "This method missed its check: for six elements, differences between mean shifts were 0.32 V off, where 0.25 was allowed and predicting no change gives 0.44. That supports a large change's direction, and not its size. The other quantities are unchecked. No measured shift was compared for Ca. No measured shift was compared for P.", "limits": "There is no silicon channel, gate metal or fixed charge, and the layer was put at the interface by hand. The potentials have no explicit long-range electrostatics. PET-MAD's energies favour large dipoles more than r²SCAN's do, so it probably exaggerates differences between layers. The slab's free faces can set its gap. The melt's height is fixed by an assumed volume for each oxide, which the added thickness mostly repeats.", "note": "This is one small glass. Its step scatters from glass to glass by 0.6 to 1.2 V, depending on the layer, so only the mean of many is a prediction. A state's shares are as the DFT code divides it among the atoms, and another division would give other shares.", "zero_of_the_shifts": "The blank only adds HfO₂ to HfO₂, which should shift nothing, yet its vacuum step lies 0.26 ± 0.05 V from that of the stack with no layer, for an unknown cause. So the zero of these shifts is unsure by about that much, and those from the blank were mostly more negative than the measured ones.", "threshold_shift_of_all_cells_V": {"mean": -0.69, "standard_error": 0.088, "cells": 128, "mean_from_the_stack_with_no_layer": -0.425}, "r2SCAN": {"vacuum_step_hafnia_less_silica_eV": -0.484, "slab_gap_eV": 3.958, "highest_filled_state_shares": {"O": 0.95, "Si": 0.03, "Hf": 0.0, "P": 0.0, "Ca": 0.02}, "lowest_empty_state_shares": {"O": 0.4, "Si": 0.0, "Hf": 0.6, "P": 0.0, "Ca": 0.0}, "threshold_shift_V": -1.515, "largest_force_left_eV_per_angstrom": 0.091, "dopants": {"Ca": {"effective_coordination_number": 4.32, "oxygen_bond_angstrom": 2.32, "share_of_its_oxygens_on_Si": 0.71, "share_of_its_oxygens_on_Hf": 0.29}, "P": {"effective_coordination_number": 3.9, "oxygen_bond_angstrom": 1.538, "share_of_its_oxygens_on_Si": 0.25, "share_of_its_oxygens_on_Hf": 0.5}}, "Si_O_Si_bridges": 40, "oxygens_on_one_Si": 16, "O_O_bonds": 0}, "HSE06_on_that_structure": {"vacuum_step_hafnia_less_silica_eV": -0.601, "slab_gap_eV": 5.014}, "structure_from_the_learned_potentials": {"cell_angstrom": [10.5, 10.5, 29.0], "elements": "O O O O Si O O Si O O O Si O O Si O O Si O O O O O O O O O O Si O Si O Si O O Si O Si O O O O Si O Si O O Si O O Si Si Si O O Si O O O O O Si Si O Si Si O Si Si Si O O O O O O O O O O O Hf Hf O Hf Hf O O O O O O O O O O O O O Hf O Hf O Hf O O O Hf O O O O Hf O O O O O Hf O Hf O Hf Hf Hf Hf Hf Hf Hf Hf O O O Hf Hf O O Hf O O O Hf O Hf P O O O O P Ca Ca Ca O Ca O Ca O O O O Ca O", "tags": "1011110101001111001100110100100110001000100101010101011100000001010010011121111122212121112221212222221212111222111122121121111121221222222211121111111111111111111", "positions_angstrom": [[4.342, 5.08, 9.551], [8.316, 8.392, 5.426], [4.72, 3.953, 11.894], [2.228, 1.374, 12.271], [1.608, 2.409, 11.281], [8.77, 4.65, 12.681], [6.318, 6.711, 5.248], [4.215, 3.667, 10.419], [1.421, 1.264, 5.502], [6.688, 0.363, 10.104], [6.534, 1.057, 5.927], [5.37, 5.598, 5.939], [4.413, 10.42, 10.581], [3.663, 7.344, 16.313], [9.73, 7.639, 10.402], [0.521, 3.456, 11.934], [9.181, 1.003, 5.568], [1.27, 0.757, 8.799], [6.074, 8.282, 11.125], [8.735, 2.054, 12.001], [0.269, 9.429, 5.702], [5.67, 9.144, 5.734], [9.817, 7.747, 11.993], [3.191, 7.488, 8.945], [2.613, 5.385, 7.543], [6.354, 5.254, 13.765], [7.86, 4.992, 8.104], [8.038, 2.604, 7.284], [4.31, 8.601, 15.443], [3.978, 0.631, 5.702], [2.709, 4.539, 6.158], [9.05, 6.265, 9.918], [8.42, 5.398, 16.838], [3.137, 3.019, 6.456], [5.168, 0.045, 8.0], [8.206, 8.943, 8.327], [0.712, 1.684, 9.995], [0.126, 0.5, 6.085], [1.202, 4.577, 5.566], [2.591, 0.856, 7.872], [4.976, 2.414, 9.541], [9.595, 8.329, 7.748], [6.825, 8.054, 6.009], [4.114, 8.99, 18.313], [2.78, 1.459, 6.371], [2.64, 3.265, 10.36], [8.992, 4.563, 5.764], [7.928, 5.402, 13.875], [10.44, 6.802, 5.774], [6.001, 10.492, 12.717], [10.389, 5.257, 6.247], [2.164, 8.311, 9.971], [3.793, 6.082, 8.383], [1.614, 9.807, 9.463], [9.203, 3.723, 10.059], [5.887, 9.832, 11.284], [3.939, 5.173, 5.271], [8.042, 10.459, 7.761], [7.034, 8.044, 7.638], [0.086, 0.824, 7.698], [4.993, 6.322, 7.34], [9.786, 8.22, 6.133], [7.77, 4.099, 6.754], [8.713, 8.911, 9.889], [9.235, 4.966, 8.973], [5.195, 0.806, 9.462], [6.305, 4.276, 6.096], [5.329, 0.082, 6.377], [9.408, 3.494, 11.765], [7.97, 1.132, 6.649], [10.423, 5.112, 7.881], [0.724, 7.532, 9.85], [6.868, 7.047, 19.423], [1.762, 5.572, 17.64], [5.715, 7.095, 23.698], [1.718, 8.66, 17.883], [4.454, 3.51, 19.943], [6.985, 9.532, 18.494], [4.369, 5.345, 18.146], [2.775, 8.278, 11.429], [8.478, 1.844, 21.936], [1.758, 8.84, 23.324], [4.344, 0.092, 22.225], [2.173, 1.996, 17.878], [9.592, 3.594, 22.225], [5.803, 5.272, 19.533], [5.756, 5.338, 21.742], [7.121, 1.715, 18.273], [4.674, 1.154, 17.755], [1.97, 0.112, 19.549], [8.157, 7.09, 23.75], [2.905, 0.091, 23.749], [3.229, 5.342, 21.937], [5.754, 9.205, 15.932], [0.464, 7.093, 23.696], [9.777, 3.519, 20.086], [5.715, 3.591, 23.7], [0.507, 8.84, 21.739], [2.906, 3.591, 23.752], [1.757, 5.341, 23.324], [8.156, 0.091, 23.748], [7.01, 8.84, 23.326], [9.265, 9.305, 13.838], [1.758, 1.839, 23.325], [6.299, 1.675, 15.181], [0.506, 5.342, 21.738], [10.024, 0.129, 20.219], [0.708, 8.986, 19.623], [8.406, 6.996, 16.862], [3.228, 1.843, 21.936], [8.48, 8.841, 21.935], [8.477, 5.342, 21.934], [2.735, 0.011, 17.479], [8.588, 0.415, 16.265], [7.187, 4.715, 17.703], [9.679, 7.313, 19.825], [8.156, 3.593, 23.752], [5.756, 1.833, 21.742], [3.133, 7.161, 18.317], [0.505, 1.832, 21.74], [2.977, 3.896, 17.653], [4.845, 0.133, 20.215], [7.008, 1.84, 23.326], [5.53, 8.802, 19.645], [6.325, 0.493, 16.691], [0.57, 5.362, 19.439], [0.861, 1.815, 19.605], [8.377, 3.229, 18.663], [4.343, 3.593, 22.228], [5.562, 1.898, 19.576], [2.906, 7.091, 23.75], [5.756, 8.839, 21.742], [1.716, 3.775, 19.544], [9.594, 0.092, 22.223], [7.008, 5.341, 23.326], [3.228, 8.841, 21.935], [0.465, 3.593, 23.694], [4.344, 7.093, 22.226], [5.716, 0.092, 23.698], [0.464, 0.092, 23.696], [8.332, 6.992, 13.807], [8.325, 8.053, 18.481], [4.453, 7.031, 20.073], [9.594, 7.092, 22.223], [9.845, 0.341, 17.12], [3.238, 4.085, 15.74], [0.702, 0.29, 16.48], [9.634, 4.805, 17.816], [3.316, 9.931, 15.631], [9.616, 7.879, 13.557], [2.086, 6.162, 15.216], [4.993, 6.748, 12.249], [7.877, 0.62, 13.748], [9.732, 9.536, 18.011], [5.029, 3.412, 14.171], [4.172, 8.06, 13.927], [8.746, 1.307, 9.921], [1.703, 7.015, 19.831], [6.974, 3.598, 19.995], [0.314, 7.265, 14.25], [8.512, 4.838, 15.327], [3.223, 9.967, 12.829], [9.85, 1.642, 18.075]]}, "structure_after_r2SCAN": {"cell_angstrom": [10.5, 10.5, 29.0], "elements": "O O O O Si O O Si O O O Si O O Si O O Si O O O O O O O O O O Si O Si O Si O O Si O Si O O O O Si O Si O O Si O O Si Si Si O O Si O O O O O Si Si O Si Si O Si Si Si O O O O O O O O O O O Hf Hf O Hf Hf O O O O O O O O O O O O O Hf O Hf O Hf O O O Hf O O O O Hf O O O O O Hf O Hf O Hf Hf Hf Hf Hf Hf Hf Hf O O O Hf Hf O O Hf O O O Hf O Hf P O O O O P Ca Ca Ca O Ca O Ca O O O O Ca O", "tags": "1011110101001111001100110100100110001000100101010101011100000001010010011121111122212121112221212222221212111222111122121121111121221222222211121111111111111111111", "positions_angstrom": [[4.34, 5.132, 9.572], [8.316, 8.392, 5.426], [4.631, 3.832, 11.825], [2.211, 1.544, 12.224], [1.563, 2.525, 11.208], [8.643, 4.712, 12.488], [6.318, 6.711, 5.248], [4.148, 3.675, 10.342], [1.421, 1.264, 5.502], [6.659, 0.489, 10.059], [6.534, 1.057, 5.927], [5.37, 5.598, 5.939], [4.379, 10.501, 10.522], [3.501, 7.667, 15.997], [9.771, 7.654, 10.347], [0.469, 3.566, 11.853], [9.181, 1.003, 5.568], [1.27, 0.757, 8.799], [6.073, 8.378, 10.898], [8.742, 2.078, 11.925], [0.269, 9.429, 5.702], [5.67, 9.144, 5.734], [9.991, 7.873, 11.912], [3.205, 7.515, 8.882], [2.613, 5.385, 7.543], [6.203, 5.452, 13.461], [7.86, 4.992, 8.104], [8.038, 2.604, 7.284], [4.253, 8.882, 15.172], [3.978, 0.631, 5.702], [2.709, 4.539, 6.158], [9.069, 6.264, 9.93], [8.255, 5.776, 16.498], [3.137, 3.019, 6.456], [5.168, 0.045, 8.0], [8.206, 8.943, 8.327], [0.698, 1.707, 9.967], [0.126, 0.5, 6.085], [1.202, 4.577, 5.566], [2.591, 0.856, 7.872], [4.881, 2.47, 9.401], [9.595, 8.329, 7.748], [6.825, 8.054, 6.009], [3.95, 9.382, 17.934], [2.78, 1.459, 6.371], [2.552, 3.368, 10.227], [8.992, 4.563, 5.764], [7.772, 5.562, 13.585], [10.44, 6.802, 5.774], [5.961, 10.518, 12.631], [10.389, 5.257, 6.247], [2.164, 8.303, 9.911], [3.793, 6.082, 8.383], [1.593, 9.814, 9.467], [9.186, 3.692, 9.985], [5.869, 9.902, 11.192], [3.939, 5.173, 5.271], [8.042, 10.459, 7.761], [7.034, 8.044, 7.638], [0.086, 0.824, 7.698], [4.993, 6.322, 7.34], [9.786, 8.22, 6.133], [7.77, 4.099, 6.754], [8.727, 8.923, 9.877], [9.235, 4.966, 8.973], [5.165, 0.879, 9.408], [6.305, 4.276, 6.096], [5.329, 0.082, 6.377], [9.358, 3.533, 11.68], [7.97, 1.132, 6.649], [10.423, 5.112, 7.881], [0.744, 7.508, 9.737], [6.7, 7.455, 19.019], [1.635, 5.91, 17.345], [5.514, 7.5, 23.301], [1.554, 9.037, 17.5], [4.237, 3.873, 19.452], [6.85, 9.95, 18.17], [4.236, 5.785, 17.8], [2.789, 8.26, 11.359], [8.276, 2.248, 21.539], [1.556, 9.245, 22.927], [4.142, 0.496, 21.828], [1.998, 2.35, 17.56], [9.39, 3.998, 21.828], [5.666, 5.691, 19.144], [5.554, 5.743, 21.345], [6.964, 2.087, 17.908], [4.507, 1.542, 17.378], [1.791, 0.469, 19.166], [7.956, 7.494, 23.353], [2.704, 0.496, 23.352], [3.027, 5.746, 21.54], [5.688, 9.463, 15.698], [0.263, 7.498, 23.299], [9.584, 3.899, 19.702], [5.514, 3.996, 23.303], [0.306, 9.244, 21.342], [2.704, 3.996, 23.355], [1.556, 5.746, 22.927], [7.955, 0.495, 23.351], [6.808, 9.245, 22.928], [9.18, 9.417, 13.678], [1.556, 2.244, 22.927], [6.172, 1.939, 14.853], [0.304, 5.746, 21.341], [9.838, 0.531, 19.82], [0.525, 9.366, 19.231], [8.222, 7.369, 16.449], [3.027, 2.247, 21.539], [8.278, 9.245, 21.538], [8.276, 5.747, 21.537], [2.561, 0.369, 17.094], [8.438, 0.776, 15.895], [7.011, 5.122, 17.368], [9.48, 7.71, 19.417], [7.955, 3.997, 23.355], [5.554, 2.238, 21.345], [2.969, 7.545, 17.983], [0.304, 2.237, 21.343], [2.878, 4.218, 17.482], [4.655, 0.528, 19.823], [6.807, 2.244, 22.929], [5.362, 9.208, 19.265], [6.162, 0.817, 16.39], [0.394, 5.75, 19.07], [0.676, 2.179, 19.228], [8.195, 3.609, 18.298], [4.141, 3.997, 21.831], [5.396, 2.277, 19.185], [2.704, 7.495, 23.353], [5.555, 9.244, 21.345], [1.525, 4.146, 19.234], [9.392, 0.497, 21.826], [6.807, 5.746, 22.929], [3.027, 9.246, 21.538], [0.264, 3.998, 23.297], [4.142, 7.498, 21.828], [5.514, 0.497, 23.301], [0.263, 0.496, 23.299], [8.198, 7.137, 13.416], [8.152, 8.442, 18.064], [4.288, 7.446, 19.704], [9.392, 7.496, 21.826], [9.702, 0.718, 16.737], [3.14, 4.354, 15.553], [0.554, 0.667, 16.083], [9.465, 5.213, 17.477], [3.261, 10.233, 15.279], [9.523, 7.991, 13.42], [1.967, 6.318, 15.035], [4.89, 6.943, 12.052], [7.803, 0.748, 13.59], [9.582, 9.909, 17.615], [4.874, 3.619, 14.042], [4.221, 8.317, 13.671], [8.775, 1.277, 9.887], [1.512, 7.418, 19.475], [6.78, 3.978, 19.62], [0.091, 7.323, 14.245], [8.343, 5.076, 15.051], [3.2, 10.129, 12.656], [9.689, 2.022, 17.671]]}, "run_times": ["melt and quench of 2 cells with the learned potential PET-MAD, 64 runs (163 atoms): 2,156 to 5,299 s each on 4 vCPUs (AMD EPYC, Intel Xeon).", "r²SCAN relaxation, 128 runs (163 atoms): 114 to 1,486 s each on 16 vCPUs (AMD EPYC, Intel Xeon).", "HSE06 single point, 4 runs (163 atoms): 415 to 686 s each on 16 vCPUs (AMD EPYC, Intel Xeon)."]}